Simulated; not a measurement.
{"molecule": "HfCp2H2", "what": "The cross section and rate for the ionisation of bis(cyclopentadienyl)dihydridohafnium by electrons, with its polarisability, in the gas", "formula": "C10H12Hf", "ligands": {"Cp": "cyclopentadienyl"}, "about": "Each species is calculated as one molecule in vacuum, in its lowest form found. Molecules are chosen to fill series, and some have never been made.", "series": ["The ions of MCp2H2, in the gas", "The ions of HfH2X2, in the gas", "The ions of HfCp2X2, in the gas", "The ions of HfCpₙH2, in the gas", "The ions of HfCp₄₋ₙHₙ, in the gas", "The ions of HfCp2Hₙ, in the gas"], "method": {"structure": "The lowest form found of the neutral, a singlet, from starts that the learned potential OrbMol-v2 proposed. It was relaxed in ωB97X-D3(BJ), in PySCF.", "cross_section": "The binary-encounter-Bethe (BEB) model of Kim and Rudd (Phys. Rev. A 50, 3954), a formula with no fitted constant, on the binding and kinetic energies of Hartree–Fock orbitals from PySCF 2.15.1. Those are in def2-TZVP. The level with the largest share (80%) of the orbital that ωB97X-D3(BJ)'s ion lacks is moved to ωB97M-V's vertical ionisation energy, as is any that lies above that, and the others keep Hartree–Fock's energies, which are often too deep. The rates depend strongly on those levels, so they're rougher than the peak. It's the total over all the ions that a collision gives, but leaves out excitation followed by autoionisation. Orbitals of like energies are listed together. Atoms beyond Ne have that basis uncontracted, and SBKJC core potentials, after Huo and Kim (Chem. Phys. Lett. 319, 576). Ionisation from those cores is left out.", "on_G₀W₀'s_levels": "The same sum, on ωB97X-D3(BJ)'s orbitals in that basis, with their binding energies from PySCF's G₀W₀ (density-fitted, by analytic continuation), and with no level moved. Each estimates a band of the photoelectron spectrum, without spin–orbit coupling, though beyond about 20 eV a real band often breaks up into satellites. Levels that DFT puts deeper than 40 eV only keep DFT's energies, and are marked so. A level's make-up is Löwdin's, in the free atoms' orbitals.", "dipole_and_polarisability": "ωB97M-V without its VV10 term, in PySCF, with all electrons in x2c-TZVPPall and diffuse functions. The polarisability is the electronic part alone, from the dipole in small static fields."}, "checks_against_measurements": ["On 1 measured peak cross section of a transition metal's compound, BEB on Hartree–Fock's levels is off by 0.30 Å² (2.0%), but that is too few to judge. BEB on G₀W₀'s levels is off by 9.7%.", "The rates, and the cross sections away from the peak, aren't checked.", "On 23 measured first photoelectron bands of transition metals' compounds (mostly closed shells), G₀W₀ is off by a mean of 0.25 eV (2.6%) and at most 0.7 eV, which passes the limit of 5% that was set beforehand. Their deeper levels aren't checked.", "On 16 measured polarisabilities (of hydrides, halides, three metallocenes and OsO4), ωB97M-V is off by a mean of 0.31 Å³ (3.6%), which passes the limit of 6% that was set beforehand, as do its trends. It had no case like this one, so this counts as unchecked."], "doubts": ["Some of these results are doubtful; see the notes after them."], "vertical_ionisation_energy_eV": {"ωB97M-V": 8.96, "PBE0-D3(BJ)": 8.65, "r²SCAN-D4": 8.52, "B2GP-PLYP-D3(BJ)": 9.02}, "Hartree–Fock_orbitals_[binding_eV,kinetic_eV,electrons]": [[9.2, 29.3, 4, "moved to the ionisation energy"], [9.7, 28.5, 4], [10.3, 18.6, 4], [14.3, 28.0, 2], [14.7, 36.7, 8], [15.4, 34.0, 8], [15.8, 23.1, 2], [19.6, 26.0, 4], [20.5, 35.7, 8], [26.5, 41.3, 8], [32.2, 38.7, 4], [44.1, 42.9, 6], [80.7, 33.1, 2], [306.0, 435.9, 20]], "BEB_cross_section_Å²": {"10 eV": 0.471, "12 eV": 2.38, "15 eV": 5.2, "20 eV": 10.7, "30 eV": 18.7, "50 eV": 25.1, "70 eV": 26.3, "100 eV": 25.4, "200 eV": 20.0, "500 eV": 11.7, "1000 eV": 7.06}, "its_peak": {"eV": 72, "Å²": 26.3}, "BEB_rate_coefficient_for_Maxwellian_electrons_m³_per_s": {"kT = 2 eV": {"value": 1.1e-15, "with_the_methods'_highest_and_lowest_ionisation_energies": [1.1e-15, 1.2e-15]}, "kT = 3 eV": {"value": 7.4e-15, "with_the_methods'_highest_and_lowest_ionisation_energies": [7.3e-15, 8.1e-15]}, "kT = 5 eV": {"value": 4.2e-14, "with_the_methods'_highest_and_lowest_ionisation_energies": [4.1e-14, 4.4e-14]}, "kT = 10 eV": {"value": 2e-13, "with_the_methods'_highest_and_lowest_ionisation_energies": [2e-13, 2e-13]}}, "on_G₀W₀'s_levels": {"G₀W₀_levels_[binding_eV,kinetic_eV,electrons,make-up]": [[9.0, 28.1, 2, "51% C 2p, 29% Hf 5d"], [9.0, 31.6, 2, "84% C 2p"], [9.4, 23.7, 2, "36% H 1s, 29% C 2p"], [9.4, 30.4, 2, "75% C 2p"], [9.5, 22.1, 2, "44% C 2p, 42% H 1s"], [9.7, 25.6, 2, "68% C 2p, 21% H 1s"], [13.1, 30.8, 2, "87% C 2p"], [13.3, 37.1, 8, "78% C 2p"], [14.0, 34.5, 8, "71% C 2p, 26% H 1s"], [14.2, 24.0, 2, "84% C 2p"], [17.7, 26.5, 4, "56% C 2p, 30% H 1s"], [18.2, 36.5, 8, "49% C 2p, 25% C 2s"], [22.7, 42.1, 8, "55% C 2s, 29% C 2p"], [27.2, 39.3, 4, "62% C 2s, 24% C 2p"], [39.3, 43.2, 2, "97% Hf 5p"], [40.2, 42.7, 4, "96% Hf 5p", "DFT's"], [72.4, 33.6, 2, "96% Hf 5s", "DFT's"], [280.0, 435.4, 20, "99% C 1s", "DFT's"]], "BEB_cross_section_Å²": {"10 eV": 0.701, "12 eV": 2.83, "15 eV": 6.44, "20 eV": 12.9, "30 eV": 21.9, "50 eV": 28.7, "70 eV": 29.8, "100 eV": 28.6, "200 eV": 22.3, "500 eV": 12.9, "1000 eV": 7.79}, "its_peak": {"eV": 69, "Å²": 29.8}, "BEB_rate_coefficient_for_Maxwellian_electrons_m³_per_s": {"kT = 2 eV": 1.3e-15, "kT = 3 eV": 8.9e-15, "kT = 5 eV": 5e-14, "kT = 10 eV": 2.3e-13}, "agreement": "Its first level, at 8.97 eV, is within 1% of ωB97M-V's vertical ionisation energy without its spin–orbit shift. Its peak is 13% above that on Hartree–Fock's levels, and its rate at kT = 3 eV is 21% above theirs."}, "in_ωB97M-V": {"dipole_moment_D": 2.44, "mean_polarisability_Å³": 21.1}, "atoms_in_ωB97X-D3(BJ)_Å": "Hf 0.000 0.000 0.000; C -2.260 0.670 -0.854; C -2.277 -0.731 -0.668; C -1.359 -1.308 -1.591; C -0.794 -0.257 -2.360; C -1.336 0.964 -1.891; H -2.831 1.403 -0.285; H -2.887 -1.275 0.053; H -1.150 -2.371 -1.709; H -0.055 -0.368 -3.151; H -1.074 1.961 -2.245; C -0.015 -2.086 1.345; C 1.350 -1.786 1.129; C 1.645 -0.573 1.806; C 0.467 -0.131 2.455; C -0.568 -1.055 2.157; H -0.549 -2.955 0.961; H 2.050 -2.364 0.526; H 2.606 -0.061 1.801; H 0.367 0.771 3.057; H -1.596 -1.001 2.514; H 1.544 -0.009 -1.039; H -0.116 1.752 0.616", "notes_on_the_results": {"doubts": ["In B2GP-PLYP-D3(BJ), HfCp2H2⁺ at the neutral's structure slid away from the electronic state that it started in."]}, "run_times": ["ωB97X-D3(BJ) relaxations of a neutral species, with its vibrations, and its single points in four functionals and with spin–orbit coupling, and its ions at that structure, its Hartree–Fock orbitals and its dipole in small fields, in PySCF (23 atoms): 1,580 s on 16 vCPUs (AMD EPYC).", "ωB97X-D3(BJ) single points of a neutral and its cation, with the neutral's Hartree–Fock orbitals and G0W0 levels, in PySCF (23 atoms): 247 s on 16 vCPUs (AMD EPYC)."]}